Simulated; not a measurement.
{"formula": "C5H12ClGaO", "space_group": "P2_1/c", "property": "electric field gradients and quadrupole couplings", "method": {"name": "r²SCAN+rVV10", "program": "dft", "known_error": "In our tests on 74 crystals, 83 quadrupole couplings of various elements lay typically 10% from the measured ones, and within 25% four times in five, though small ones can be far off."}, "notes": ["The gradients are for atoms at rest. Vzz is the tensor's principal value of largest size. A coupling is the size of eQVzz/h, for the isotope's tabulated quadrupole moment Q (Stone, IAEA, INDC(NDS)-0833, 2021). A site's number counts its element's sites in the structure's order.", "Our tests had no ²H. Where water or a CH₃, NH₃ or NH₄ group turns, a measured coupling is an average, and can be far smaller.", "The remaining notes are on the crystal's structure and ground state.", "In a crystal of molecules, the gap in r²SCAN+rVV10 was typically 35 to 45% narrower than by G₀W₀ in our tests."], "caution": "Some of these results are doubtful; see the notes after them.", "values": {"sites": {"Ga": {"Vzz_1e21_V_per_m2": -16.3, "asymmetry": 0.47, "isotope": "69Ga", "quadrupole_coupling_size_MHz": 67.3, "highest_NQR_line_MHz": 34.9}, "H1": {"Vzz_1e21_V_per_m2": 2.78, "asymmetry": 0.04, "isotope": "2H", "quadrupole_coupling_size_MHz": 0.192, "highest_NQR_line_MHz": 0.146}, "H2": {"Vzz_1e21_V_per_m2": 2.91, "asymmetry": 0.03, "isotope": "2H", "quadrupole_coupling_size_MHz": 0.201, "highest_NQR_line_MHz": 0.152}, "H3": {"Vzz_1e21_V_per_m2": 2.8, "asymmetry": 0.03, "isotope": "2H", "quadrupole_coupling_size_MHz": 0.194, "highest_NQR_line_MHz": 0.147}, "H4": {"Vzz_1e21_V_per_m2": 2.89, "asymmetry": 0.03, "isotope": "2H", "quadrupole_coupling_size_MHz": 0.2, "highest_NQR_line_MHz": 0.151}, "H5": {"Vzz_1e21_V_per_m2": 2.82, "asymmetry": 0.03, "isotope": "2H", "quadrupole_coupling_size_MHz": 0.195, "highest_NQR_line_MHz": 0.148}, "H6": {"Vzz_1e21_V_per_m2": 2.77, "asymmetry": 0.02, "isotope": "2H", "quadrupole_coupling_size_MHz": 0.191, "highest_NQR_line_MHz": 0.144}, "H7": {"Vzz_1e21_V_per_m2": 2.8, "asymmetry": 0.02, "isotope": "2H", "quadrupole_coupling_size_MHz": 0.194, "highest_NQR_line_MHz": 0.146}, "H8": {"Vzz_1e21_V_per_m2": 2.8, "asymmetry": 0.03, "isotope": "2H", "quadrupole_coupling_size_MHz": 0.193, "highest_NQR_line_MHz": 0.146}, "H9": {"Vzz_1e21_V_per_m2": 2.78, "asymmetry": 0.03, "isotope": "2H", "quadrupole_coupling_size_MHz": 0.192, "highest_NQR_line_MHz": 0.145}, "H10": {"Vzz_1e21_V_per_m2": 2.75, "asymmetry": 0.02, "isotope": "2H", "quadrupole_coupling_size_MHz": 0.19, "highest_NQR_line_MHz": 0.144}, "H11": {"Vzz_1e21_V_per_m2": 2.79, "asymmetry": 0.03, "isotope": "2H", "quadrupole_coupling_size_MHz": 0.193, "highest_NQR_line_MHz": 0.146}, "H12": {"Vzz_1e21_V_per_m2": 2.8, "asymmetry": 0.03, "isotope": "2H", "quadrupole_coupling_size_MHz": 0.193, "highest_NQR_line_MHz": 0.146}, "C1": {"Vzz_1e21_V_per_m2": -0.195, "asymmetry": 0.39}, "C2": {"Vzz_1e21_V_per_m2": 0.53, "asymmetry": 0.85}, "C3": {"Vzz_1e21_V_per_m2": 4.57, "asymmetry": 0.03}, "C4": {"Vzz_1e21_V_per_m2": 0.56, "asymmetry": 0.24}, "C5": {"Vzz_1e21_V_per_m2": 0.58, "asymmetry": 0.22}, "O": {"Vzz_1e21_V_per_m2": -13.9, "asymmetry": 0.98, "isotope": "17O", "quadrupole_coupling_size_MHz": 8.6, "highest_NQR_line_MHz": 2.28}, "Cl": {"Vzz_1e21_V_per_m2": 14.8, "asymmetry": 0.13, "Vzz_axis": "towards a neighbouring Ga", "isotope": "35Cl", "quadrupole_coupling_size_MHz": 29.2, "highest_NQR_line_MHz": 14.6}}}, "structure": {"cell": {"a": 7.034, "b": 14.919, "c": 9.546, "beta": 125.2}, "sites": [["Ga", "4e", 0.1275, 0.0335, 0.1771], ["H", "4e", 0.0218, 0.2272, 0.1178], ["H", "4e", 0.0507, 0.0979, 0.3854], ["H", "4e", 0.0567, 0.2341, 0.9488], ["H", "4e", 0.125, -0.0024, 0.7192], ["H", "4e", 0.1745, 0.5104, 0.9504], ["H", "4e", 0.1692, 0.7047, 0.0624], ["H", "4e", 0.2403, 0.6631, 0.8391], ["H", "4e", 0.3194, 0.6422, 0.4252], ["H", "4e", 0.4712, 0.7198, 0.8523], ["H", "4e", 0.4766, 0.6017, 0.8675], ["H", "4e", 0.4785, 0.2053, 0.8903], ["H", "4e", 0.4839, 0.0865, 0.8784], ["C", "4e", 0.0484, 0.0305, 0.3402], ["C", "4e", 0.0717, 0.7325, 0.5215], ["C", "4e", 0.2367, 0.6538, 0.6111], ["C", "4e", 0.363, 0.6597, 0.8041], ["C", "4e", 0.4088, 0.6464, 0.5638], ["O", "4e", 0.0943, 0.573, 0.5534], ["Cl", "4e", 0.4582, 0.0954, 0.2539]], "relaxed_in": "r²SCAN+rVV10", "starting_structure": "a measured one from the Crystallography Open Database"}, "ground_state": {"method": "r²SCAN+rVV10", "program": "dft", "energy_above_hull_meV_per_atom": 65, "magnetic_order": "none"}, "notes_on_the_results": {"notes": ["Among the atoms of Cl, Vzz lies along 2 different directions.", "By Löwdin's projections, Cl's p orbital along the axis of Vzz holds 1.66 electrons, and the two across it 1.92 each on average. These counts move charge from anions to cations, so they compare only between sites with like neighbours, and to about 0.03 electron. In our tests such counts followed large changes of a gradient, but not always those of about 10%.", "Where the asymmetry is near 1, Vzz's sign and axis say little."]}, "run_times": {"this_property": ["r²SCAN+rVV10 single point with electric field gradients (80 atoms, 48 k-points): 37 s on 16 vCPUs (Intel Xeon).", "r²SCAN+rVV10 single point (80 atoms, 48 k-points): 41 s on 16 vCPUs (AMD EPYC).", "Together these used 21 vCPU-minutes."]}}